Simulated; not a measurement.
{"formula": "CaMnN3", "space_group": "Cmcm", "property": "Bader charges", "method": {"name": "r²SCAN, with Bader's analysis of the density", "program": "our DFT code", "known_error": "In our tests on over 100 crystals, our DFT code's and VASP's mean charges of an element differed by 0.01 e in the median, and by about 0.3 e at most, in perchlorates, where our DFT code's match a calculation with all the electrons."}, "notes": ["Sites are numbered by element in the order of the structure's list, and are given only where an element's atoms differ by 0.05 e or more.", "A Bader charge is not an oxidation state: in a salt it's usually smaller, and in an alloy it also counts how the atoms share the space.", "Our own script averages the atoms' charges, and gives any maximum of the density on a bond between two like atoms of a non-metal or metalloid to those atoms.", "Electrons between the atoms, as in an electride, count as an atom's unless the density has a maximum there.", "The remaining notes are on the crystal's structure and ground state.", "r²SCAN can give a metal moments that are too large, or that the real one lacks, and can choose the wrong order."], "caution": "The crystal's structure or ground state is in some doubt; see the notes after the results.", "values": {"mean_charges_e": {"Ca": 1.56, "Mn": 1.34, "N": -0.97}, "charges_of_unlike_sites_e": {"N1": -1.47, "N2": -0.72}, "mean_basin_volumes_Å3": {"Ca": 13.1, "Mn": 9.5, "N": 13.5}}, "structure": {"cell": {"a": 3.996, "b": 11.391, "c": 5.539}, "sites": [["Ca", "4c", 0, 0.3782, 0.25], ["Mn", "4c", 0, 0.0954, 0.25], ["N", "4a", 0, 0, 0], ["N", "8g", 0.1565, 0.6992, 0.25]], "relaxed_in": "r²SCAN", "starting_structure": "a calculated one from the Alexandria database"}, "ground_state": {"method": "r²SCAN", "program": "our DFT code", "energy_above_hull_meV_per_atom": 159, "magnetic_order": "antiferromagnetic"}, "notes_on_the_results": {"notes": ["The remaining notes are on the crystal's structure and ground state.", "Without a U, r²SCAN may turn an insulating nitride with moments into a metal: in our tests HSE06 opened a gap of over 0.3 eV in 12 of 40 such metals."]}, "run_times": {"this_property": ["Our DFT code, r²SCAN single point with Bader charges (10 atoms, 756 k-points, spin-polarised): 34 s on 16 vCPUs (AMD EPYC)."]}}